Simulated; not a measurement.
{"formula": "Ba2InSbSe5", "space_group": "Cmc2_1", "property": "orbital make-up of the electronic states", "method": {"name": "r²SCAN+rVV10, with Löwdin's projections of the states", "program": "our DFT code", "known_error": "In our tests on 61 crystals, our DFT code and VASP agreed within 0.05 eV on a centre and 1 point on a share nine times in ten, but another choice of orbitals often changes a share by 10 to 60% of itself, and typically moves a centre by 0.1 eV, or by 0.3 for an early metal's d and 0.7 for a metal's p."}, "notes": ["Our DFT code projects the states on free atoms' orbitals, made orthogonal by Löwdin's method, and our own script averages over energy, so counts and shares are approximate.", "A shell's centre is the mean energy of the middle 80% of its filled states, over all its element's atoms, and its marks are the means around their 10% and 90% points. Its count includes its share of the bonds, so a formally empty shell has one too.", "Energies are from the valence-band top, and states are counted down to −17 eV. A shell may have gaps between its marks, so its centre is a mean and needn't be a level. Weight in a distant band can pull a mark far out, and the centre too.", "The shares of the highest filled and the lowest empty state are means over any states that are degenerate with them. Those within 0.3 eV can differ, since a flatter band nearby can outweigh that state.", "The rest of the states lies in shells that aren't named, such as most elements' outer s, or in no orbital, as between the atoms. Most metals' empty p shells aren't projected on, so their neighbours' counts and shares take in part of that weight.", "The empty d shell of Ba is projected on for the shares, and not for the counts.", "The d shell of Ba is wide enough to take in part of the neighbours' states, so its weight in the filled states can be too high.", "These states are calculated without spin–orbit coupling, which would split Ba 5p, In 5p, Sb 5p and Se 4p.", "The remaining notes are on the crystal's structure and ground state.", "Without spin–orbit coupling, a narrow gap in r²SCAN+rVV10 of a compound of Sb, Te, Hg or Tl can be too wide as well as too narrow."], "values": {"filled_shells": {"Ba 5p": {"electrons_per_atom": 6.0, "centre_eV": -12.71, "lower_mark_eV": -13.4, "upper_mark_eV": -11.8}, "In 5s": {"electrons_per_atom": 1.0, "centre_eV": -6.19, "lower_mark_eV": -12.8, "upper_mark_eV": -4.1}, "In 5p": {"electrons_per_atom": 1.6, "centre_eV": null, "lower_mark_eV": null, "upper_mark_eV": -1.7}, "Sb 5s": {"electrons_per_atom": 1.9, "centre_eV": -8.08, "lower_mark_eV": -12.7, "upper_mark_eV": -0.7}, "Sb 5p": {"electrons_per_atom": 2.4, "centre_eV": null, "lower_mark_eV": null, "upper_mark_eV": -2.1}, "Se 4p": {"electrons_per_atom": 4.9, "centre_eV": -2.12, "lower_mark_eV": -4.5, "upper_mark_eV": -0.9}}, "shares_within_0.3_eV_of_the_valence_band_top_percent": {"Se 4p": 72, "Sb 5s": 16, "Sb 5p": 4, "Ba 5d": 4, "In 5p": 1, "the rest": 3}, "shares_within_0.3_eV_of_the_conduction_band_bottom_percent": {"Sb 5p": 27, "Se 4p": 23, "In 5s": 20, "Ba 5d": 8, "In 5p": 6, "the rest": 16}, "shares_of_the_highest_filled_state_percent": {"Se 4p": 73, "Sb 5s": 17, "Sb 5p": 4, "Ba 5d": 3, "In 5p": 1, "the rest": 2}, "shares_of_the_lowest_empty_state_percent": {"In 5s": 40, "Se 4p": 23, "In 5p": 9, "Ba 5d": 5, "Sb 5p": 3, "the rest": 20}}, "structure": {"cell": {"a": 4.304, "b": 19.022, "c": 13.157}, "sites": [["Ba", "4a", 0, 0.1134, 0], ["Ba", "4a", 0, 0.1297, 0.3788], ["In", "4a", 0, 0.4393, 0.2418], ["Sb", "4a", 0, 0.218, 0.6658], ["Se", "4a", 0, 0.0439, 0.6306], ["Se", "4a", 0, 0.2836, 0.0252], ["Se", "4a", 0, 0.3104, 0.3213], ["Se", "4a", 0, 0.3545, 0.687], ["Se", "4a", 0, 0.4963, 0.9121]], "relaxed_in": "r²SCAN+rVV10", "starting_structure": "a measured one from the Crystallography Open Database"}, "ground_state": {"method": "r²SCAN+rVV10", "program": "our DFT code", "energy_above_hull_meV_per_atom": 0, "magnetic_order": "none"}, "notes_on_the_results": {"notes": ["Part of In 5p lies far down, among the s bands, which pull its lower mark down to −13.0 eV, and can pull its centre too, which comes out at −5.61 eV, so neither is given as a value.", "Part of Sb 5p lies far down, among the s bands, which pull its lower mark down to −10.6 eV, and can pull its centre too, which comes out at −4.06 eV, so neither is given as a value.", "The highest energy at which Ba 5p holds most of the states is −12.53 eV, with no empty range between that and the next filled states."]}, "run_times": {"this_property": ["Our DFT code, r²SCAN+rVV10 single point with density of states, 2 runs (18 atoms, 108 k-points, 845-point k-mesh for the density of states): 2.5 to 3.0 min each on 16 vCPUs (AMD EPYC).", "Of these, the runs added for the analysis of the shells (methods run: r²SCAN+rVV10) used 47 vCPU-minutes.", "Of these, the runs added for the analysis of the band edges (methods run: r²SCAN+rVV10) used 41 vCPU-minutes.", "A calculation may also rest on runs that weren't added for it."]}}